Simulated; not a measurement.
{"material": "amorphous SiO₂/largely crystalline HfO₂ with an oxide layer of 75% Be and 25% In", "family": "dipole layers between amorphous silica and largely crystalline hafnia", "design": {"dopant": "In", "codopant": "Be", "share": 75}, "added_cations_1e14_per_cm2": {"Be": 5.44, "In": 1.81}, "method": "Learned potentials made this structure. NEP89 quenched the two films, and PET-MAD relaxed them, and then, with every mass set to 25 u, melted the middle of the stack at 5000 K, held it at 3200 K for 4.5 ps, cooled it to 1400 K in 9 ps and then to 100 K, and relaxed it. r²SCAN at 500 eV (PAW, Γ point, dipole correction) then relaxed it for up to 12 steps, towards 0.12 eV/Å. Atoms tagged 0 stayed where the potentials put them, and those tagged 2 moved as one body. The undoped stacks' and crystalline oxides' values were calculated beforehand in the DFT code, with the same PAW files. A threshold shift is the vacuum step of a blank, which is the same stack with a layer of HfO₂, less this stack's.", "check_against_measurements": "This method missed its check: for six elements, differences between mean shifts were 0.32 V off, where 0.25 was allowed and predicting no change gives 0.44. That supports a large change's direction, and not its size. The other quantities are unchecked. No measured shift was compared for Be. No measured shift was compared for In.", "limits": "There is no silicon channel, gate metal or fixed charge, and the layer was put at the interface by hand. The potentials have no explicit long-range electrostatics. PET-MAD's energies favour large dipoles more than r²SCAN's do, so it probably exaggerates differences between layers. The slab's free faces can set its gap. The melt's height is fixed by an assumed volume for each oxide, which the added thickness mostly repeats.", "note": "This is one small glass. Its step scatters from glass to glass by 0.6 to 1.2 V, depending on the layer, so only the mean of many is a prediction. A state's shares are as the DFT code divides it among the atoms, and another division would give other shares.", "zero_of_the_shifts": "The blank only adds HfO₂ to HfO₂, which should shift nothing, yet its vacuum step lies 0.26 ± 0.05 V from that of the stack with no layer, for an unknown cause. So the zero of these shifts is unsure by about that much, and those from the blank were mostly more negative than the measured ones.", "threshold_shift_of_all_cells_V": {"mean": 0.143, "standard_error": 0.076, "cells": 128, "mean_from_the_stack_with_no_layer": 0.407}, "r2SCAN": {"vacuum_step_hafnia_less_silica_eV": -2.443, "slab_gap_eV": 3.484, "highest_filled_state_shares": {"O": 0.96, "Si": 0.02, "Hf": 0.0, "Be": 0.0, "In": 0.01}, "lowest_empty_state_shares": {"O": 0.41, "Si": 0.0, "Hf": 0.54, "Be": 0.01, "In": 0.04}, "threshold_shift_V": 1.092, "largest_force_left_eV_per_angstrom": 0.096, "dopants": {"Be": {"effective_coordination_number": 2.83, "oxygen_bond_angstrom": 1.539, "share_of_its_oxygens_on_Si": 0.27, "share_of_its_oxygens_on_Hf": 0.67}, "In": {"effective_coordination_number": 3.87, "oxygen_bond_angstrom": 2.093, "share_of_its_oxygens_on_Si": 0.56, "share_of_its_oxygens_on_Hf": 0.56}}, "Si_O_Si_bridges": 41, "oxygens_on_one_Si": 14, "O_O_bonds": 0}, "structure_from_the_learned_potentials": {"cell_angstrom": [10.5, 10.5, 28.0], "elements": "O O O O Si O O Si O Si O Si O O O O O Si Si O O Si Si Si O Si O O O Si O O O Si Si O O O Si O Si O O Si O Si O O Si O O O O O Si O O O O O O Si O Si Si O O O Si O O Si O O Hf O O O O O Hf O Hf Hf O O O Hf Hf O Hf Hf O O Hf Hf O O O O O O O O O Hf O O Hf Hf O O O O O O O Hf O O O Hf Hf Hf O Hf Hf O O O Hf O O O Hf O O O Hf O Hf O Hf O Be Be O In O O O O Be O O Be O Be O Be In", "tags": "11101010110011101010101001111111010100000111000000000001100111001111000111221212221211212222211111112212122121221211212111211122221221122111212211111111111111111", "positions_angstrom": [[3.721, 5.939, 11.755], [8.121, 8.397, 9.882], [9.653, 10.302, 11.17], [5.884, 2.443, 5.677], [2.719, 0.43, 11.022], [0.564, 1.267, 5.592], [6.584, 10.111, 12.302], [8.22, 1.629, 8.477], [0.254, 8.146, 10.03], [5.304, 6.245, 11.602], [4.979, 0.571, 7.442], [3.121, 4.092, 7.86], [8.555, 0.487, 14.126], [2.144, 9.861, 9.954], [8.925, 5.066, 12.351], [8.508, 2.124, 5.437], [9.159, 7.845, 12.234], [9.2, 8.319, 6.054], [1.64, 8.471, 9.251], [8.0, 7.351, 5.448], [5.736, 0.91, 10.052], [5.835, 0.018, 8.695], [9.43, 8.694, 10.852], [1.862, 1.843, 8.954], [3.276, 1.653, 5.808], [4.454, 7.667, 9.243], [8.348, 2.288, 9.964], [3.271, 4.73, 9.38], [1.447, 4.578, 11.334], [3.01, 4.667, 11.012], [10.069, 2.456, 12.232], [2.928, 7.624, 9.804], [7.012, 6.582, 7.725], [9.146, 6.507, 13.225], [3.934, 6.487, 6.347], [4.061, 0.113, 11.874], [9.583, 1.3, 7.674], [5.411, 6.386, 5.652], [4.66, 1.943, 6.627], [0.157, 7.94, 5.405], [6.974, 6.236, 6.124], [1.498, 0.704, 12.052], [3.065, 1.692, 10.018], [0.051, 1.197, 11.35], [1.915, 0.639, 7.863], [9.534, 1.0, 6.07], [1.792, 3.168, 7.992], [2.84, 7.321, 5.488], [8.152, 7.243, 8.685], [7.395, 0.229, 8.289], [2.162, 9.77, 5.602], [4.149, 7.168, 7.788], [7.429, 4.682, 5.806], [3.195, 5.057, 6.572], [1.643, 8.293, 5.985], [5.897, 2.115, 12.409], [5.479, 6.73, 10.061], [9.048, 9.944, 5.803], [7.467, 2.858, 7.719], [8.081, 6.662, 14.439], [6.077, 4.746, 11.747], [5.581, 0.714, 11.64], [4.41, 3.12, 7.716], [1.981, 0.748, 6.217], [5.2, 3.574, 12.623], [0.526, 1.741, 9.872], [5.234, 9.083, 9.092], [3.793, 3.46, 11.822], [7.337, 3.072, 6.111], [9.196, 7.953, 7.657], [1.437, 8.235, 7.582], [9.812, 0.486, 15.085], [7.571, 0.57, 18.774], [0.466, 8.466, 18.956], [2.214, 0.454, 22.167], [0.461, 6.852, 22.591], [5.728, 3.265, 16.731], [2.217, 9.7, 20.583], [7.427, 8.59, 18.981], [5.714, 9.708, 20.579], [9.213, 0.455, 22.165], [5.714, 7.181, 20.78], [9.17, 9.692, 18.445], [5.714, 0.458, 22.164], [0.109, 6.093, 13.756], [3.956, 0.497, 18.52], [5.714, 1.931, 20.774], [7.468, 1.914, 17.364], [7.465, 8.294, 21.063], [7.464, 4.412, 22.536], [5.714, 5.707, 22.168], [0.465, 3.04, 21.065], [3.965, 4.411, 22.54], [0.566, 3.368, 18.898], [4.021, 1.715, 16.914], [0.475, 2.021, 17.234], [2.232, 3.231, 16.851], [9.303, 8.05, 17.172], [2.576, 5.675, 16.574], [5.174, 4.012, 14.16], [0.464, 4.41, 22.536], [9.214, 7.176, 20.77], [0.349, 0.51, 18.646], [7.467, 6.854, 22.59], [5.804, 8.37, 16.852], [7.465, 3.044, 21.062], [2.214, 7.173, 20.777], [9.095, 0.478, 16.685], [3.963, 8.292, 21.067], [9.219, 4.609, 18.506], [7.464, 9.662, 22.538], [0.462, 9.66, 22.534], [9.163, 3.156, 17.121], [2.214, 1.923, 20.776], [2.062, 0.651, 16.892], [2.221, 8.573, 16.951], [3.962, 6.853, 22.595], [5.676, 4.667, 18.341], [9.215, 1.926, 20.776], [0.459, 9.849, 14.873], [5.427, 5.745, 16.425], [2.325, 4.643, 18.404], [3.963, 3.044, 21.065], [3.892, 7.219, 17.025], [3.986, 3.331, 18.795], [2.159, 9.859, 18.519], [2.214, 5.704, 22.169], [5.713, 4.459, 20.581], [3.963, 1.603, 22.591], [3.965, 9.662, 22.54], [0.439, 4.218, 12.979], [7.463, 1.605, 22.589], [9.212, 9.704, 20.58], [1.792, 4.031, 14.325], [5.781, 9.771, 18.464], [9.215, 4.453, 20.579], [0.464, 1.601, 22.594], [7.316, 3.286, 18.916], [2.423, 9.809, 15.303], [0.274, 5.85, 18.166], [9.214, 5.706, 22.162], [7.592, 5.671, 17.956], [0.465, 8.29, 21.062], [2.216, 4.452, 20.584], [5.38, 8.88, 15.386], [5.473, 4.425, 15.558], [5.803, 7.349, 12.595], [7.566, 7.117, 16.349], [3.925, 8.39, 15.165], [5.88, 0.703, 16.916], [8.666, 5.895, 9.457], [6.512, 9.168, 14.453], [10.485, 7.357, 17.924], [0.117, 1.881, 15.263], [4.024, 5.87, 18.648], [6.188, 8.698, 12.996], [3.798, 0.745, 15.201], [7.318, 10.29, 13.745], [4.003, 8.5, 18.832], [2.193, 4.429, 15.668], [8.256, 4.255, 10.562]]}, "structure_after_r2SCAN": {"cell_angstrom": [10.5, 10.5, 28.0], "elements": "O O O O Si O O Si O Si O Si O O O O O Si Si O O Si Si Si O Si O O O Si O O O Si Si O O O Si O Si O O Si O Si O O Si O O O O O Si O O O O O O Si O Si Si O O O Si O O Si O O Hf O O O O O Hf O Hf Hf O O O Hf Hf O Hf Hf O O Hf Hf O O O O O O O O O Hf O O Hf Hf O O O O O O O Hf O O O Hf Hf Hf O Hf Hf O O O Hf O O O Hf O O O Hf O Hf O Hf O Be Be O In O O O O Be O O Be O Be O Be In", "tags": "11101010110011101010101001111111010100000111000000000001100111001111000111221212221211212222211111112212122121221211212111211122221221122111212211111111111111111", "positions_angstrom": [[3.807, 5.862, 11.742], [8.128, 8.384, 9.89], [9.698, 10.231, 11.153], [5.884, 2.443, 5.677], [2.746, 0.375, 10.971], [0.564, 1.267, 5.592], [6.637, 10.015, 12.148], [8.22, 1.629, 8.477], [0.283, 8.07, 10.023], [5.383, 6.151, 11.514], [4.979, 0.571, 7.442], [3.121, 4.092, 7.86], [8.676, 0.467, 13.874], [2.155, 9.816, 9.919], [8.999, 4.987, 12.23], [8.508, 2.124, 5.437], [9.192, 7.781, 12.211], [9.2, 8.319, 6.054], [1.658, 8.42, 9.237], [8.0, 7.351, 5.448], [5.715, 0.942, 10.02], [5.835, 0.018, 8.695], [9.466, 8.63, 10.828], [1.862, 1.843, 8.954], [3.276, 1.653, 5.808], [4.465, 7.66, 9.237], [8.351, 2.261, 9.966], [3.319, 4.758, 9.345], [1.498, 4.515, 11.228], [3.066, 4.627, 10.958], [10.098, 2.366, 12.207], [2.948, 7.585, 9.822], [7.012, 6.582, 7.725], [9.219, 6.389, 13.125], [3.934, 6.487, 6.347], [4.089, 0.024, 11.82], [9.583, 1.3, 7.674], [5.411, 6.386, 5.652], [4.66, 1.943, 6.627], [0.157, 7.94, 5.405], [6.974, 6.236, 6.124], [1.545, 0.635, 12.029], [3.076, 1.653, 9.996], [0.086, 1.12, 11.328], [1.915, 0.639, 7.863], [9.534, 1.0, 6.07], [1.792, 3.168, 7.992], [2.84, 7.321, 5.488], [8.152, 7.243, 8.685], [7.395, 0.229, 8.289], [2.162, 9.77, 5.602], [4.149, 7.168, 7.788], [7.429, 4.682, 5.806], [3.195, 5.057, 6.572], [1.643, 8.293, 5.985], [5.935, 2.009, 12.391], [5.508, 6.698, 10.001], [9.048, 9.944, 5.803], [7.467, 2.858, 7.719], [8.142, 6.425, 14.33], [6.147, 4.634, 11.565], [5.6, 0.638, 11.584], [4.41, 3.12, 7.716], [1.981, 0.748, 6.217], [5.263, 3.488, 12.472], [0.535, 1.698, 9.866], [5.243, 9.081, 9.115], [3.86, 3.383, 11.686], [7.337, 3.072, 6.111], [9.196, 7.953, 7.657], [1.437, 8.235, 7.582], [9.967, 0.436, 14.782], [7.735, 0.482, 18.434], [0.654, 8.371, 18.621], [2.384, 0.356, 21.828], [0.632, 6.754, 22.252], [5.92, 3.221, 16.44], [2.388, 9.602, 20.244], [7.598, 8.496, 18.636], [5.885, 9.61, 20.24], [9.383, 0.357, 21.826], [5.885, 7.083, 20.441], [9.351, 9.612, 18.11], [5.884, 0.36, 21.824], [0.185, 5.987, 13.662], [4.131, 0.41, 18.174], [5.884, 1.833, 20.434], [7.646, 1.848, 17.032], [7.635, 8.196, 20.724], [7.635, 4.314, 22.197], [5.884, 5.609, 21.829], [0.636, 2.942, 20.726], [4.136, 4.313, 22.2], [0.733, 3.282, 18.573], [4.198, 1.654, 16.58], [0.666, 1.94, 16.915], [2.42, 3.16, 16.539], [9.486, 7.982, 16.852], [2.759, 5.606, 16.262], [5.236, 4.008, 13.974], [0.634, 4.312, 22.197], [9.385, 7.078, 20.431], [0.528, 0.426, 18.321], [7.638, 6.756, 22.251], [5.933, 8.317, 16.591], [7.635, 2.946, 20.723], [2.384, 7.075, 20.438], [9.279, 0.411, 16.385], [4.133, 8.194, 20.728], [9.397, 4.531, 18.171], [7.635, 9.564, 22.199], [0.633, 9.562, 22.194], [9.337, 3.082, 16.797], [2.384, 1.825, 20.436], [2.248, 0.583, 16.563], [2.372, 8.509, 16.596], [4.132, 6.755, 22.256], [5.84, 4.602, 18.059], [9.386, 1.828, 20.436], [0.604, 9.794, 14.584], [5.604, 5.714, 16.186], [2.495, 4.57, 18.086], [4.134, 2.946, 20.726], [4.031, 7.167, 16.723], [4.157, 3.243, 18.48], [2.332, 9.771, 18.173], [2.384, 5.606, 21.829], [5.884, 4.361, 20.242], [4.134, 1.505, 22.252], [4.136, 9.564, 22.201], [0.494, 4.121, 12.86], [7.633, 1.507, 22.249], [9.382, 9.606, 20.241], [1.981, 3.938, 14.05], [5.953, 9.729, 18.14], [9.385, 4.355, 20.24], [0.634, 1.503, 22.255], [7.499, 3.189, 18.598], [2.595, 9.776, 14.933], [0.45, 5.774, 17.843], [9.384, 5.608, 21.823], [7.752, 5.604, 17.733], [0.635, 8.192, 20.723], [2.387, 4.354, 20.245], [5.571, 8.805, 15.116], [5.661, 4.406, 15.327], [5.968, 7.203, 12.515], [7.689, 7.082, 16.17], [4.119, 8.371, 14.858], [6.052, 0.646, 16.585], [8.687, 5.901, 9.441], [6.786, 9.038, 14.272], [10.675, 7.28, 17.573], [0.276, 1.83, 14.961], [4.168, 5.796, 18.365], [6.409, 8.557, 12.822], [3.968, 0.714, 14.862], [7.471, 10.208, 13.52], [4.135, 8.419, 18.518], [2.398, 4.361, 15.37], [8.233, 4.234, 10.466]]}, "run_times": ["melt and quench of 2 cells with the learned potential PET-MAD, 64 runs (161 atoms): 4,097 to 6,039 s each on 4 vCPUs (AMD EPYC).", "r²SCAN relaxation, 128 runs (161 atoms): 120 to 942 s each on 16 vCPUs (AMD EPYC, Intel Xeon).", "HSE06 single point, 4 runs (161 atoms): 430 to 622 s each on 16 vCPUs (AMD EPYC)."]}